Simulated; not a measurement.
{"formula": "Ti5WFe4", "space_group": "P4/mmm", "property": "magnetic ground state among collinear orders", "method": {"name": "r²SCAN", "program": "dft", "known_error": "On metals of V to Ni other than oxides and halides in our tests, it told rightly whether a magnet has a net moment or is an antiferromagnet in 82 of 96, made strong magnets' net moments 14% too large on average, and gave moments to 13 of 22 that have no magnetic order. Its competing phases and elements may have used any of our builds. Put on one zero, their energies agreed within 0.13 meV per atom in nine of ten, but about one magnetic run in fifty ended in another state."}, "notes": ["The values leave out spin–orbit coupling.", "r²SCAN puts the magnetic metals Cr, Fe and Co too low in energy beside many of their compounds, so one that has been made can seem unstable, most of all where that element is among its competing phases."], "values": {"magnetic_order": "none", "kind_of_order_is_decided_in_this_method": true, "net_moment_μB_per_formula_unit": 0.0}, "structure": {"cell": {"a": 2.965, "c": 15.21}, "sites": [["Ti", "1a", 0, 0, 0], ["Ti", "2g", 0, 0, 0.1927], ["Ti", "2g", 0, 0, 0.3855], ["W", "1d", 0.5, 0.5, 0.5], ["Fe", "2h", 0.5, 0.5, 0.096], ["Fe", "2h", 0.5, 0.5, 0.288]], "relaxed_in": "r²SCAN", "starting_structure": "a calculated one from the Alexandria database"}, "ground_state": {"method": "r²SCAN", "program": "dft", "energy_above_hull_meV_per_atom": 55}, "notes_on_the_results": {"notes": ["No lower state came from starting with parallel or opposed spins. The first, coarse run had moments, which died in the relaxation."]}}